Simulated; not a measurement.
{"formula": "Cd3(BO3)2", "space_group": "Pnnm", "property": "electric field gradients and quadrupole couplings", "method": {"name": "r²SCAN", "program": "dft", "known_error": "In our tests on 74 crystals, 83 quadrupole couplings of various elements lay typically 10% from the measured ones, and within 25% four times in five, though small ones can be far off."}, "notes": ["The gradients are for atoms at rest. Vzz is the tensor's principal value of largest size. A coupling is the size of eQVzz/h, for the isotope's tabulated quadrupole moment Q (Stone, IAEA, INDC(NDS)-0833, 2021). A site's number counts its element's sites in the structure's order.", "The remaining notes are on the crystal's structure and ground state.", "The gap of an oxide of Zn, Cd, In or tetravalent Sn in r²SCAN is often half the real one."], "structure": {"cell": {"a": 4.789, "b": 5.994, "c": 9.033}, "sites": [["Cd", "2a", 0, 0, 0], ["Cd", "4f", 0, 0.5, 0.1886], ["B", "4g", 0.4655, 0.2594, 0], ["O", "4g", 0.2576, 0.6803, 0], ["O", "8h", 0.1793, 0.7179, 0.3692]], "relaxed_in": "r²SCAN", "starting_structure": "a measured one from the Crystallography Open Database"}, "values": {"sites": {"Cd1": {"Vzz_1e21_V_per_m2": 10.7, "asymmetry": 0.69}, "Cd2": {"Vzz_1e21_V_per_m2": 5.1, "asymmetry": 0.34}, "B": {"Vzz_1e21_V_per_m2": 2.82, "asymmetry": 0.04, "Vzz_axis": "at 88° to its shortest bond (to O)", "isotope": "11B", "quadrupole_coupling_size_MHz": 2.76, "highest_NQR_line_MHz": 1.38}, "O1": {"Vzz_1e21_V_per_m2": -6.36, "asymmetry": 0.57, "isotope": "17O", "quadrupole_coupling_size_MHz": 3.94, "highest_NQR_line_MHz": 1.12}, "O2": {"Vzz_1e21_V_per_m2": -5.46, "asymmetry": 0.67, "isotope": "17O", "quadrupole_coupling_size_MHz": 3.38, "highest_NQR_line_MHz": 0.944}}}, "ground_state": {"method": "r²SCAN", "program": "dft", "energy_above_hull_meV_per_atom": 0, "magnetic_order": "none"}, "notes_on_the_results": {"notes": ["Among the atoms of B, Vzz lies along 2 different directions.", "By Löwdin's projections, B's p orbital along the axis of Vzz holds 0.56 electrons, and the two across it 0.65 each on average. These counts move charge from anions to cations, so they compare only between sites with like neighbours, and to about 0.03 electron. In our tests an imbalance of under 0.2 electron followed the gradient poorly."]}, "run_times": {"this_property": ["r²SCAN single point with electric field gradients (22 atoms, 144 k-points): 23 s on 4 vCPUs (AMD EPYC).", "r²SCAN single point (22 atoms, 144 k-points): 32 s on 4 vCPUs (AMD EPYC).", "Together these used 3.7 vCPU-minutes."]}}